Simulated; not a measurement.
{"series": "A molecule breaks one of a surface atom's bonds (the etchant: H₂O; the proton's relay: NH₃; the surface: Si(110), with one H on each top Si atom; the site: 1; the atom's end groups: (OH)₂; the atom's bonds to the solid: 2; the earlier steps: 1 × H₂O; the kind of bond: one to the solid)", "what_changes": "the bond", "about": "These values are gathered from the members' own records, and the series may have further members that aren't given here. A pair of members is compared in the methods that have both. The methods disagree on it if two put it in opposite orders, each by more than any stated margin, and it's otherwise too close to tell if one is within that margin. Signs are counted likewise. A percentage is null where the mean size is within the margin. Agreement between methods doesn't show that they're right.", "quantities": [{"quantity": "the adsorption energy, in eV", "methods_and_checks": ["Plane-wave PAW DFT on slabs in VASP 6.6.1, with no zero-point terms. A learned potential proposed the structures, r²SCAN+rVV10 converged them, and any other method is a single point on those. Where 17 saddles from the same search were set against experiments, mostly for small molecules on silicon and metals, r²SCAN+rVV10's energy from the gas was off by 0.38 eV on average (70% of their mean size), and too low in 16. Against seven measured activation energies of eliminations from silanes, halodisilanes and germanes in the gas, r²SCAN+rVV10 with zero-point terms was off by 0.18 eV on average (8%), and missed our mark on the changes between like reactions (0.28 eV off, or about 100% of their mean size). On those molecules ωB97M-V (7%) and CCSD(T) (5%) met our marks. The highest step of one atom's removal didn't predict the measured activation energies of eight whole etches of Si and SiO₂, and missed our mark. Three of those, all by halogens or their atoms, had a stage for which no path to a stable product was found, and the other five were off by 0.8 eV on average (about 80%). These checks, and any counts of repeated searches, are from calculations in our DFT code, another code. The quickest 26 of 28 steps that were searched afresh in both codes had the same sort of outcome, though in one a search found only a part of the path. Their r²SCAN+rVV10 barriers and other energies differed by a mean 0.018 eV (under 2%), and by at most 0.05 eV but for two reaction energies (0.13 and 0.28 eV), whose searches probably found different products. The other 2 weren't compared. RPBE has no dispersion term, so can put a state that dispersion binds, as it does a large adsorbed molecule, far too high. The methods' agreement is therefore also counted without it. A value “on a cluster” is a hybrid's on the slab, corrected to the named method on a cluster that is cut from it, and so isn't independent of that hybrid's."], "members": [{"member": "to *Si (a back bond)", "note": "Its own record lists a doubt. Earlier steps pressed their atoms into a tight place, and the value includes the relief of any strain there.", "r²SCAN+rVV10": -1.03, "CCSD(T) on a cluster": -0.89, "HSE06-D3(BJ)": -1.0, "rev-vdW-DF2": -1.0, "RPBE": -0.44, "ωB97M-V on a cluster": -0.9}, {"member": "to *SiH (a chain bond)", "note": "Its own record lists a doubt. Its path starts after some of the surface's atoms have changed their bonds, whose barrier wasn't calculated. Earlier steps pressed their atoms into a tight place, and the value includes the relief of any strain there.", "r²SCAN+rVV10": -1.01, "HSE06-D3(BJ)": -0.97, "rev-vdW-DF2": -0.97, "RPBE": -0.43, "ωB97M-V on a cluster": -0.89}], "agreement": {"margin": 0.03, "all methods but CCSD(T) on a cluster and RPBE and ωB97M-V on a cluster": {"on_each_member's_sign": {"agree": 2, "disagree": 0}, "on_each_pair's_order": {"agree": 0, "disagree": 0, "too_close_to_tell": 1}}, "all methods": {"on_each_member's_sign": {"agree": 2, "disagree": 0}, "on_each_pair's_order": {"agree": 0, "disagree": 0, "too_close_to_tell": 1}}, "HSE06-D3(BJ) against r²SCAN+rVV10": {"on_each_member's_sign": {"agree": 2, "disagree": 0}, "on_each_pair's_order": {"agree": 0, "disagree": 0, "too_close_to_tell": 1}, "mean_difference": 0.035, "mean_absolute_difference_as_percent_of_the_mean_size": 3.4, "mean_absolute_difference_in_changes_between_members_as_percent_of_their_mean_size": null}, "rev-vdW-DF2 against r²SCAN+rVV10": {"on_each_member's_sign": {"agree": 2, "disagree": 0}, "on_each_pair's_order": {"agree": 0, "disagree": 0, "too_close_to_tell": 1}, "mean_difference": 0.035, "mean_absolute_difference_as_percent_of_the_mean_size": 3.4, "mean_absolute_difference_in_changes_between_members_as_percent_of_their_mean_size": null}, "RPBE against r²SCAN+rVV10": {"on_each_member's_sign": {"agree": 2, "disagree": 0}, "on_each_pair's_order": {"agree": 0, "disagree": 0, "too_close_to_tell": 1}, "mean_difference": 0.585, "mean_absolute_difference_as_percent_of_the_mean_size": 57.4, "mean_absolute_difference_in_changes_between_members_as_percent_of_their_mean_size": null}, "ωB97M-V on a cluster against r²SCAN+rVV10": {"on_each_member's_sign": {"agree": 2, "disagree": 0}, "on_each_pair's_order": {"agree": 0, "disagree": 0, "too_close_to_tell": 1}, "mean_difference": 0.125, "mean_absolute_difference_as_percent_of_the_mean_size": 12.3, "mean_absolute_difference_in_changes_between_members_as_percent_of_their_mean_size": null}}}, {"quantity": "the reaction energy, in eV", "methods_and_checks": ["Plane-wave PAW DFT on slabs in VASP 6.6.1, with no zero-point terms. A learned potential proposed the structures, r²SCAN+rVV10 converged them, and any other method is a single point on those. Where 17 saddles from the same search were set against experiments, mostly for small molecules on silicon and metals, r²SCAN+rVV10's energy from the gas was off by 0.38 eV on average (70% of their mean size), and too low in 16. Against seven measured activation energies of eliminations from silanes, halodisilanes and germanes in the gas, r²SCAN+rVV10 with zero-point terms was off by 0.18 eV on average (8%), and missed our mark on the changes between like reactions (0.28 eV off, or about 100% of their mean size). On those molecules ωB97M-V (7%) and CCSD(T) (5%) met our marks. The highest step of one atom's removal didn't predict the measured activation energies of eight whole etches of Si and SiO₂, and missed our mark. Three of those, all by halogens or their atoms, had a stage for which no path to a stable product was found, and the other five were off by 0.8 eV on average (about 80%). These checks, and any counts of repeated searches, are from calculations in our DFT code, another code. The quickest 26 of 28 steps that were searched afresh in both codes had the same sort of outcome, though in one a search found only a part of the path. Their r²SCAN+rVV10 barriers and other energies differed by a mean 0.018 eV (under 2%), and by at most 0.05 eV but for two reaction energies (0.13 and 0.28 eV), whose searches probably found different products. The other 2 weren't compared. RPBE has no dispersion term, so can put a state that dispersion binds, as it does a large adsorbed molecule, far too high. The methods' agreement is therefore also counted without it. A value “on a cluster” is a hybrid's on the slab, corrected to the named method on a cluster that is cut from it, and so isn't independent of that hybrid's."], "members": [{"member": "to *Si (a back bond)", "note": "Its own record lists a doubt. Earlier steps pressed their atoms into a tight place, and the value includes the relief of any strain there. It's to the lowest product found. The path's own is -1.60 eV in r²SCAN+rVV10.", "r²SCAN+rVV10": -1.65, "HSE06-D3(BJ)": -1.42, "rev-vdW-DF2": -1.5, "RPBE": -1.52}, {"member": "to *SiH (a chain bond)", "note": "Its own record lists a doubt. Its path starts after some of the surface's atoms have changed their bonds, whose barrier wasn't calculated. Earlier steps pressed their atoms into a tight place, and the value includes the relief of any strain there.", "r²SCAN+rVV10": -0.34, "HSE06-D3(BJ)": -0.19, "rev-vdW-DF2": -0.21, "RPBE": 0.44, "ωB97M-V on a cluster": -0.5}], "agreement": {"margin": 0.03, "all methods but RPBE and ωB97M-V on a cluster": {"on_each_member's_sign": {"agree": 2, "disagree": 0}, "on_each_pair's_order": {"agree": 1, "disagree": 0}}, "all methods": {"on_each_member's_sign": {"agree": 1, "disagree": 1}, "on_each_pair's_order": {"agree": 1, "disagree": 0}}, "HSE06-D3(BJ) against r²SCAN+rVV10": {"on_each_member's_sign": {"agree": 2, "disagree": 0}, "on_each_pair's_order": {"agree": 1, "disagree": 0}, "mean_difference": 0.19, "mean_absolute_difference_as_percent_of_the_mean_size": 19.1, "mean_absolute_difference_in_changes_between_members_as_percent_of_their_mean_size": 6.1}, "rev-vdW-DF2 against r²SCAN+rVV10": {"on_each_member's_sign": {"agree": 2, "disagree": 0}, "on_each_pair's_order": {"agree": 1, "disagree": 0}, "mean_difference": 0.14, "mean_absolute_difference_as_percent_of_the_mean_size": 14.1, "mean_absolute_difference_in_changes_between_members_as_percent_of_their_mean_size": 1.5}, "RPBE against r²SCAN+rVV10": {"on_each_member's_sign": {"agree": 1, "disagree": 1}, "on_each_pair's_order": {"agree": 1, "disagree": 0}, "mean_difference": 0.455, "mean_absolute_difference_as_percent_of_the_mean_size": 45.7, "mean_absolute_difference_in_changes_between_members_as_percent_of_their_mean_size": 49.6}}}]}